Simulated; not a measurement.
{"material": "amorphous Y₀.₉La₀.₁O₁.₂₉N₀.₁₄ on SiGe", "family": "amorphous insulators on silicon, germanium and other cubic channels", "design": {"channel": "SiGe", "host": "Y", "guest": "La", "share": 0.1, "nitrogen": 0.1}, "what": "one cell of amorphous Y₀.₉La₀.₁O₁.₂₉N₀.₁₄", "formula": "La4Y36N6O51", "method": "Quenched from the melt with the learned potential PET-MAD, which also gave the vibrations, and relaxed with its cell in r²SCAN (our DFT code). The gap with vibrations is from one snapshot, so its difference from the gap at rest is noisy. A gap is at Γ. It passes over one filled level for every 20 anions, and up to as many empty ones that are spread over fewer than ten atoms. The optical permittivity is from r²SCAN in VASP.", "check_against_measurements": {"summary": "This method failed its check, against internal photoemission from one group on 12 channels and photoemission from seven groups on silicon. Between channels, a change in the insulator's conduction edge over the channel's valence edge was 0.68 eV off (root mean square), where 0.5 was allowed and predicting no change gives 0.70. A change of insulator was 0.69 eV off for electrons, against 0.64, and 0.87 for holes, against 0.92. Without silica, both were about twice as far off as predicting no change. Against internal photoemission, the conduction edges of insulators other than silica lay 0.5 eV too low on silicon, on average, and 0.5 eV too high on germanium. Barriers for holes were 0.7 eV too high on average, and Al₂O₃'s and HfO₂'s on silicon 0.9 to 2.3 eV too high. Nine of the alloy channels weren't compared, SiGe among them. The channel's gap, which the barrier for electrons subtracts, is unchecked, as are the density, the permittivity and the bonds.", "properties": {}}, "caveats": ["By our own rule, a cell is partly crystallised if its cations' strongest Bragg peak is over half a perfect crystal's. Glassy ones have 0.15 to 0.4 of it, and some lie between.", "The hybrid's gaps of these glasses can miss those of real films by about 2 eV either way. Silica's is 9.9 eV against a measured 8.9 (Afanas'ev and Stesmans, 2000)."], "quench_ps": 13.8, "partly_crystallised": false, "density_g_cm3": 4.993, "optical_permittivity_zz": 4.076, "gap_ev": {"r2scan": 3.045, "hse06": 3.815, "dielectric_dependent_pbe0": 4.499, "dielectric_dependent_pbe0_with_vibrations": 4.232}, "cations": {"La": {"anions_around": 6.0, "median_bond_angstrom": 2.459}, "Y": {"anions_around": 5.861, "median_bond_angstrom": 2.278}}, "largest_force_left_ev_angstrom": 0.032, "structure_from_learned_potential": {"lattice_angstrom": [[11.567, 0.0, 0.0], [0.0, 11.567, 0.0], [0.0, 0.0, 11.567]], "sites_fractional": [["O", 0.895, 0.6598, 0.4911], ["O", 0.902, 0.4324, 0.9705], ["O", 0.7912, 0.0759, 0.3538], ["O", 0.3679, 0.2182, 0.5279], ["Y", 0.2563, 0.4414, 0.7805], ["Y", 0.9946, 0.3603, 0.6047], ["O", 0.9478, 0.8067, 0.7579], ["Y", 0.9705, 0.1085, 0.4356], ["Y", 0.2811, 0.6646, 0.5632], ["O", 0.4788, 0.7264, 0.9207], ["O", 0.9608, 0.704, 0.9786], ["Y", 0.0684, 0.2809, 0.2293], ["O", 0.7052, 0.6851, 0.0315], ["O", 0.8816, 0.2898, 0.7521], ["O", 0.6478, 0.4058, 0.9519], ["La", 0.7625, 0.8728, 0.4467], ["Y", 0.7799, 0.4489, 0.8124], ["O", 0.3451, 0.2542, 0.8568], ["Y", 0.2867, 0.309, 0.0318], ["Y", 0.5135, 0.3724, 0.5308], ["O", 0.8891, 0.9378, 0.0322], ["O", 0.135, 0.1967, 0.0582], ["Y", 0.6544, 0.6219, 0.2865], ["N", 0.1127, 0.4735, 0.2128], ["Y", 0.2911, 0.7226, 0.9014], ["Y", 0.0617, 0.5431, 0.0317], ["Y", 0.5125, 0.5792, 0.7366], ["O", 0.1466, 0.4035, 0.9311], ["La", 0.0027, 0.2475, 0.9087], ["O", 0.1885, 0.6211, 0.7626], ["O", 0.2441, 0.9482, 0.2966], ["Y", 0.0159, 0.6533, 0.6496], ["Y", 0.5068, 0.0685, 0.5436], ["La", 0.2518, 0.1223, 0.7161], ["Y", 0.7414, 0.5727, 0.5597], ["Y", 0.5359, 0.8669, 0.7363], ["Y", 0.0229, 0.9412, 0.639], ["N", 0.6123, 0.401, 0.6927], ["Y", 0.0286, 0.8816, 0.9176], ["O", 0.2312, 0.6332, 0.0481], ["O", 0.4236, 0.4849, 0.8713], ["Y", 0.5806, 0.8303, 0.0618], ["Y", 0.9902, 0.5717, 0.3387], ["Y", 0.2398, 0.3814, 0.4852], ["Y", 0.2628, 0.115, 0.3956], ["O", 0.645, 0.6985, 0.4605], ["O", 0.8389, 0.5679, 0.2231], ["O", 0.9603, 0.9149, 0.4532], ["O", 0.7188, 0.8092, 0.248], ["O", 0.8703, 0.2702, 0.5052], ["O", 0.0176, 0.7353, 0.2567], ["N", 0.6976, 0.6342, 0.7446], ["O", 0.3681, 0.4859, 0.6169], ["O", 0.6316, 0.238, 0.2178], ["O", 0.658, 0.0137, 0.0913], ["Y", 0.5345, 0.3045, 0.8397], ["Y", 0.853, 0.0799, 0.175], ["O", 0.2093, 0.8817, 0.9578], ["O", 0.9005, 0.5065, 0.6746], ["Y", 0.481, 0.355, 0.2383], ["O", 0.4275, 0.9272, 0.135], ["N", 0.1227, 0.2521, 0.4099], ["O", 0.882, 0.0575, 0.6136], ["O", 0.3889, 0.4489, 0.1104], ["Y", 0.788, 0.7411, 0.8656], ["Y", 0.7402, 0.2723, 0.3703], ["O", 0.4654, 0.0027, 0.3768], ["O", 0.8792, 0.2852, 0.2364], ["O", 0.6175, 0.4732, 0.1742], ["O", 0.6457, 0.1534, 0.8052], ["O", 0.3809, 0.438, 0.3714], ["O", 0.6344, 0.9426, 0.596], ["O", 0.1632, 0.3114, 0.677], ["O", 0.1308, 0.7827, 0.5711], ["O", 0.0751, 0.0398, 0.8039], ["O", 0.6651, 0.8843, 0.8787], ["Y", 0.53, 0.5561, 0.0263], ["Y", 0.2841, 0.5723, 0.225], ["O", 0.6214, 0.2121, 0.5115], ["O", 0.1074, 0.5167, 0.527], ["N", 0.3607, 0.1901, 0.1862], ["Y", 0.7734, 0.3832, 0.104], ["O", 0.4166, 0.7334, 0.6759], ["Y", 0.8651, 0.7489, 0.1419], ["Y", 0.758, 0.1859, 0.6502], ["Y", 0.4059, 0.8305, 0.3032], ["La", 0.2338, 0.0194, 0.1125], ["N", 0.2779, 0.7078, 0.3732], ["O", 0.6548, 0.447, 0.4221], ["O", 0.4924, 0.689, 0.1897], ["O", 0.1581, 0.0406, 0.5388], ["Y", 0.1183, 0.8353, 0.3814], ["O", 0.0279, 0.0773, 0.2468], ["O", 0.8399, 0.1917, 0.0154], ["Y", 0.737, 0.0507, 0.9313], ["Y", 0.5228, 0.0801, 0.2081], ["O", 0.4149, 0.0082, 0.6999]]}, "structure_after_r2scan": {"lattice_angstrom": [[11.468, 0.063, 0.049], [0.063, 11.594, -0.134], [0.049, -0.134, 11.65]], "sites_fractional": [["O", 0.8959, 0.6599, 0.4907], ["O", 0.9018, 0.4328, 0.9697], ["O", 0.7917, 0.0762, 0.3501], ["O", 0.3674, 0.2172, 0.532], ["Y", 0.2561, 0.4419, 0.7822], ["Y", 0.9954, 0.3603, 0.6029], ["O", 0.9459, 0.8093, 0.7577], ["Y", 0.9701, 0.1065, 0.434], ["Y", 0.2833, 0.6635, 0.564], ["O", 0.4778, 0.7217, 0.9239], ["O", 0.9626, 0.7049, 0.9767], ["Y", 0.0711, 0.2787, 0.2306], ["O", 0.7071, 0.685, 0.0301], ["O", 0.8835, 0.2931, 0.7501], ["O", 0.6478, 0.4058, 0.9509], ["La", 0.7628, 0.8735, 0.4421], ["Y", 0.7805, 0.4514, 0.8113], ["O", 0.3449, 0.2559, 0.8556], ["Y", 0.2857, 0.3085, 0.0315], ["Y", 0.5157, 0.3741, 0.5319], ["O", 0.8854, 0.9366, 0.0306], ["O", 0.1351, 0.1962, 0.0563], ["Y", 0.6544, 0.6217, 0.2859], ["N", 0.1134, 0.4701, 0.2111], ["Y", 0.2889, 0.7203, 0.9064], ["Y", 0.0598, 0.5423, 0.0344], ["Y", 0.5113, 0.582, 0.7426], ["O", 0.1473, 0.4039, 0.9325], ["La", 0.0039, 0.249, 0.9061], ["O", 0.1865, 0.6218, 0.7653], ["O", 0.2424, 0.9444, 0.3005], ["Y", 0.0165, 0.6531, 0.6496], ["Y", 0.5086, 0.0704, 0.5446], ["La", 0.2505, 0.1235, 0.7168], ["Y", 0.741, 0.5763, 0.5594], ["Y", 0.5379, 0.8685, 0.7311], ["Y", 0.0208, 0.9422, 0.6391], ["N", 0.6156, 0.4015, 0.6939], ["Y", 0.0275, 0.8827, 0.9165], ["O", 0.2304, 0.6324, 0.0517], ["O", 0.4224, 0.4855, 0.8734], ["Y", 0.5798, 0.8304, 0.0596], ["Y", 0.9884, 0.5701, 0.3372], ["Y", 0.2415, 0.3796, 0.4874], ["Y", 0.2631, 0.1118, 0.4009], ["O", 0.6448, 0.7009, 0.4587], ["O", 0.8393, 0.57, 0.2215], ["O", 0.9615, 0.9143, 0.4528], ["O", 0.7154, 0.8109, 0.2461], ["O", 0.8704, 0.2703, 0.5034], ["O", 0.0177, 0.731, 0.2565], ["N", 0.6962, 0.6372, 0.7446], ["O", 0.3684, 0.4862, 0.6203], ["O", 0.6332, 0.2358, 0.2181], ["O", 0.6543, 0.0155, 0.0864], ["Y", 0.5343, 0.3066, 0.8382], ["Y", 0.8525, 0.0814, 0.1713], ["O", 0.208, 0.8819, 0.9615], ["O", 0.8991, 0.5079, 0.6716], ["Y", 0.4817, 0.3539, 0.2378], ["O", 0.4276, 0.9258, 0.139], ["N", 0.1226, 0.2513, 0.4115], ["O", 0.8813, 0.0607, 0.6111], ["O", 0.3894, 0.4466, 0.1117], ["Y", 0.7882, 0.7423, 0.8659], ["Y", 0.7415, 0.273, 0.3693], ["O", 0.4637, 0.0037, 0.3789], ["O", 0.8806, 0.2863, 0.2351], ["O", 0.6184, 0.4718, 0.1745], ["O", 0.6462, 0.1544, 0.8023], ["O", 0.3836, 0.4334, 0.3758], ["O", 0.6355, 0.9424, 0.5925], ["O", 0.1621, 0.3123, 0.6792], ["O", 0.1303, 0.7816, 0.572], ["O", 0.0728, 0.0412, 0.8048], ["O", 0.6619, 0.8846, 0.877], ["Y", 0.5294, 0.5554, 0.0292], ["Y", 0.2829, 0.5717, 0.2249], ["O", 0.6214, 0.213, 0.5094], ["O", 0.1091, 0.5167, 0.5277], ["N", 0.3613, 0.1894, 0.1849], ["Y", 0.7736, 0.3795, 0.1008], ["O", 0.4174, 0.7335, 0.6777], ["Y", 0.8651, 0.7477, 0.1406], ["Y", 0.7576, 0.1916, 0.6485], ["Y", 0.4073, 0.8302, 0.3039], ["La", 0.2315, 0.0187, 0.1172], ["N", 0.2814, 0.7051, 0.3752], ["O", 0.6571, 0.4482, 0.4237], ["O", 0.4925, 0.6879, 0.1884], ["O", 0.1575, 0.0413, 0.5414], ["Y", 0.1198, 0.8296, 0.3829], ["O", 0.0291, 0.0774, 0.2431], ["O", 0.8391, 0.1916, 0.0133], ["Y", 0.7348, 0.0519, 0.9286], ["Y", 0.5235, 0.0788, 0.2114], ["O", 0.4161, 0.0097, 0.6975]]}, "run_times": ["r²SCAN and HSE06 on the channel's crystal in our DFT code (8 atoms): 40 s on 16 vCPUs (AMD EPYC).", "melt, quench and vibrations of the glass with PET-MAD, 6 runs (97 atoms): 1,808 to 3,232 s each on 4 vCPUs (AMD EPYC).", "r²SCAN relaxation of the glass in our DFT code, 6 runs (97 atoms): 162 to 322 s each on 16 vCPUs (AMD EPYC, Intel Xeon).", "levels of the glass in our DFT code, once with HSE06 and twice with dielectric-dependent PBE0, 6 runs (97 atoms): 227 to 491 s each on 16 vCPUs (AMD EPYC, Intel Xeon).", "melt and quench of the insulator on the channel with PET-MAD, 10 runs (220 atoms): 570 to 2,339 s each on 16 vCPUs (AMD EPYC, Intel Xeon).", "r²SCAN relaxation of the stack in our DFT code, 10 runs (220 atoms): 205 to 531 s each on 16 vCPUs (AMD EPYC, Intel Xeon)."]}